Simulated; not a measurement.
{"formula": "Sc3Mg2In3", "space_group": "Immm", "property": "Bader charges", "method": {"name": "r²SCAN, with Bader's analysis of the density", "program": "our DFT code", "known_error": "In our tests on over 100 crystals, our DFT code's and VASP's mean charges of an element differed by 0.01 e in the median, and by about 0.3 e at most, in perchlorates, where our DFT code's match a calculation with all the electrons."}, "notes": ["Sites are numbered by element in the order of the structure's list, and are given only where an element's atoms differ by 0.05 e or more.", "A Bader charge is not an oxidation state: in a salt it's usually smaller, and in an alloy it also counts how the atoms share the space.", "Our own script averages the atoms' charges, and gives any maximum of the density on a bond between two like atoms of a non-metal or metalloid to those atoms.", "Electrons between the atoms, as in an electride, count as an atom's unless the density has a maximum there.", "The remaining notes are on the crystal's structure and ground state.", "r²SCAN can give a metal moments that are too large, or that the real one lacks, and can choose the wrong order."], "values": {"mean_charges_e": {"Sc": 1.17, "Mg": 1.22, "In": -1.98}, "charges_of_unlike_sites_e": {"Sc1": 1.11, "Sc2": 1.19, "In1": -1.26, "In2": -2.34}, "mean_basin_volumes_Å3": {"Sc": 14.9, "Mg": 9.7, "In": 38.5}}, "structure": {"cell": {"a": 4.403, "b": 4.553, "c": 17.92}, "sites": [["Sc", "2a", 0, 0, 0], ["Sc", "4j", 0.5, 0, 0.3801], ["Mg", "4i", 0, 0, 0.2481], ["In", "2c", 0.5, 0.5, 0], ["In", "4j", 0.5, 0, 0.1329]], "relaxed_in": "r²SCAN", "starting_structure": "a calculated one from the Alexandria database"}, "ground_state": {"method": "r²SCAN", "program": "our DFT code", "energy_above_hull_meV_per_atom": 84, "magnetic_order": "antiferromagnetic"}, "run_times": {"this_property": ["Our DFT code, r²SCAN single point with Bader charges (16 atoms, 288 k-points, spin-polarised): 64 s on 16 vCPUs (Intel Xeon)."]}}